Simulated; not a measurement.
{"formula": "ZrTiSb", "space_group": "P4/nmm", "property": "orbital make-up of the electronic states", "method": {"name": "r²SCAN, with Löwdin's projections of the states", "program": "our DFT code", "known_error": "In our tests on 61 crystals, our DFT code and VASP agreed within 0.05 eV on a centre and 1 point on a share nine times in ten, but another choice of orbitals often changes a share by 10 to 60% of itself, and typically moves a centre by 0.1 eV, or by 0.3 for an early metal's d and 0.7 for a metal's p."}, "notes": ["Our DFT code projects the states on free atoms' orbitals, made orthogonal by Löwdin's method, and our own script averages over energy, so counts and shares are approximate.", "A shell's centre is the mean energy of the middle 80% of its filled states, over all its element's atoms, and its marks are the means around their 10% and 90% points. Its count includes its share of the bonds, so a formally empty shell has one too.", "Energies are from the Fermi level, and states are counted down to −17 eV. A shell may have gaps between its marks, so its centre is a mean and needn't be a level. Weight in a distant band can pull a mark far out, and the centre too.", "Densities of states are of both spins, and are converged to about 5%, except beside narrow peaks and in dips. Those at the Fermi level are averaged over about 0.1 eV, so beside a steep edge they take in its tail.", "The rest of the states lies in shells that aren't named, such as most elements' outer s, or in no orbital, as between the atoms. Most metals' empty p shells aren't projected on, so their neighbours' counts and shares take in part of that weight.", "These states are calculated without spin–orbit coupling, which would split Sb 5p."], "caution": "The crystal's structure or ground state is in some doubt; see the notes after the results.", "values": {"filled_shells": {"Zr 4d": {"electrons_per_atom": 3.3, "centre_eV": -2.19, "lower_mark_eV": -5.9, "upper_mark_eV": -0.5}, "Ti 3d": {"electrons_per_atom": 3.1, "centre_eV": -1.55, "lower_mark_eV": -4.2, "upper_mark_eV": -0.4}, "Sb 5s": {"electrons_per_atom": 1.4, "centre_eV": -10.62, "lower_mark_eV": -11.2, "upper_mark_eV": -9.2}, "Sb 5p": {"electrons_per_atom": 3.7, "centre_eV": -4.01, "lower_mark_eV": -5.5, "upper_mark_eV": -2.5}}, "states_at_the_fermi_level_per_eV_per_atom": 0.56, "mean_states_per_eV_per_atom_in_ranges_from_the_fermi_level": {"−1.5 to 0 eV": 0.8, "−0.3 to 0 eV": 0.48, "0 to 0.3 eV": 0.77, "0 to 1.5 eV": 0.79}, "shares_at_the_fermi_level_percent": {"Ti 3d": 51, "Zr 4d": 41, "Sb 5p": 3, "the rest": 5}, "states_at_the_fermi_level_per_eV_per_atom_of_its_element": {"Zr 4d": 0.68, "Ti 3d": 0.85, "Sb 5s": 0.005, "Sb 5p": 0.042}}, "structure": {"origin_choice": 2, "cell": {"a": 3.963, "c": 7.87}, "sites": [["Zr", "2c", 0.25, 0.25, 0.3653], ["Ti", "2a", 0.75, 0.25, 0], ["Sb", "2c", 0.25, 0.25, 0.7431]], "relaxed_in": "r²SCAN", "starting_structure": "a calculated one from the Alexandria database"}, "ground_state": {"method": "r²SCAN", "program": "our DFT code", "energy_above_hull_meV_per_atom": 0, "magnetic_order": "antiferromagnetic"}, "notes_on_the_results": {"notes": ["Within 1.5 eV of the Fermi level the density of states, per eV and atom and averaged over about 0.1 eV, is highest (1.98) at the lower end of that range. Within 1.5 eV of the Fermi level it is lowest (0.50) at −0.10 eV.", "The remaining notes are on the crystal's structure and ground state.", "Only some starts reach its moments, and DFT often gives such a metal moments that the real one lacks, so this one's may not be real.", "In its magnetic order, a distortion strains the crystal by up to 0.8% and shifts atoms by up to 0.02 Å, which is averaged out in the structure that is given."]}, "run_times": {"this_property": ["Our DFT code, r²SCAN single point with density of states (12 atoms, 225 k-points, 1,530-point k-mesh for the density of states, spin-polarised): 3.0 min on 16 vCPUs (Intel Xeon)."]}}